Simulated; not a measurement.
{"formula": "RhPd2Al2", "space_group": "Cmmm", "property": "relaxed structure and formation energy", "method": {"name": "r²SCAN", "program": "dft", "known_error": "On alloys and other crystals with few anions or none in our tests, it missed measured formation enthalpies by 0.05 eV per atom and volumes by 1.5% on average. Its competing phases and elements may have used any of our builds. Put on one zero, their energies agreed within 0.13 meV per atom in nine of ten, but about one magnetic run in fifty ended in another state."}, "notes": ["A learned potential took the relaxation's first steps, and DFT finished it. No distortion of lower symmetry was looked for, except any that an order of spins or orbitals brings, so the crystal may be unstable against one.", "The hull is built from a list of measured and predicted phases of these elements, in the same method. Most of those were relaxed by a learned potential and then loosely by DFT, which in a few left the potential's cell as it was.", "In our tests the cohesive energies of 22 transition metals missed by 0.4 eV per atom on average, and a compound carries its elements' errors in proportion.", "The states at the Fermi level are averaged over about 0.1 eV.", "The formation energy is relative to fcc Rh, fcc Pd (ferromagnetic in r²SCAN, unlike the real metal; the moments lower that metal by about 10 meV per Pd atom) and fcc Al.", "Our list of phases has no other structure of this formula, so none was compared."], "structure": {"cell": {"a": 2.93, "b": 16.735, "c": 2.928}, "sites": [["Rh", "2a", 0, 0, 0], ["Pd", "4i", 0, 0.1795, 0], ["Al", "4j", 0, 0.4081, 0.5]], "relaxed_in": "r²SCAN", "before_relaxation": {"source": "a calculated one from the Alexandria database", "space_group": "Cmmm", "cell": {"a": 2.957, "b": 16.854, "c": 2.955}, "sites": [["Rh", "2a", 0, 0, 0], ["Pd", "4i", 0, 0.1794, 0], ["Al", "4j", 0, 0.408, 0.5]]}}, "values": {"formation_energy_eV_per_atom": -0.893, "energy_above_hull_meV_per_atom": 70, "cohesive_energy_eV_per_atom": 5.06, "band_gap_eV": 0.0, "states_at_fermi_level_per_eV_per_atom": 0.17, "unenhanced_sommerfeld_coefficient_mJ_per_K2_per_mol_of_atoms": 0.4, "density_g_per_cm3": 8.55, "volume_Å3_per_atom": 14.36, "magnetic_order": "none", "dimensions_of_bonding": 3, "is_polar": false, "nearest_neighbours_Å": {"Pd–Al": 2.54, "Rh–Al": 2.58}, "neighbours": {"Rh": "8 Al at 2.58 Å, 4 Rh at 2.93 Å and 2 Pd at 3.00 Å", "Pd": "4 Al at 2.54 Å, 6 Pd (2 at 2.78 and 4 at 2.93 Å) and 1 Rh at 3.00 Å", "Al": "4 Pd at 2.54 Å, 4 Rh at 2.58 Å and 4 Al at 2.93 Å"}, "lowest_mixture_of_other_formulas": [{"formula": "Pd2Al", "space_group": "Pnma", "share_of_atoms": 0.6, "formation_energy_eV_per_atom": -0.828, "structure_is_from": "the Materials Project"}, {"formula": "RhAl", "space_group": "Pm-3m", "share_of_atoms": 0.4, "formation_energy_eV_per_atom": -1.167, "structure_is_from": "the Materials Project"}], "energy_above_that_mixture_meV_per_atom": 70}, "notes_on_the_results": {"notes": ["No lower state came from starting with parallel spins."]}, "run_times": {"relaxation_and_ground_state": ["The learned potential PET-MAD, first guess at the structure, which DFT may not use (5 atoms): 12 s on 4 vCPUs (AMD EPYC).", "r²SCAN single point, 5 runs (5 atoms): from 6 s (120 k-points, spin-polarised) to 13 s (1,152 k-points) on 4 vCPUs, summing to 46 s.", "r²SCAN relaxation (5 atoms, 640 k-points, 5 steps): 11 s on 4 vCPUs (AMD EPYC).", "r²SCAN relaxation (5 atoms, 1,152 k-points, 3 steps): 8 s on 16 vCPUs (AMD EPYC).", "r²SCAN single point with band energies (5 atoms, 630 k-points, bands at 490 k-points): 11 s on 4 vCPUs (Intel Xeon).", "Together these used 7.5 vCPU-minutes."]}}